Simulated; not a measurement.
{"film": "amorphous In–Ga–Zn oxide (In:Ga:Zn = 2:3:1)", "defect": "one added H", "method": "Plane-wave PAW DFT in VASP 6.6.1, with the potentials In_d, Ga_d_GW, Zn, O and H, at 450 eV, in a periodic amorphous cell of about 72 metal atoms, made self-consistent at the one k-point (¼, ¼, ¼). Each run begins with a rough one in PBEsol, which in a charged cell gives a BRMIX warning, as it starts from neutral atoms. Every run is a single point at a structure that r²SCAN relaxed in our DFT code, in a cell that a learned potential had quenched. A defect's structure is a minimum from a search about one site. It needn't be the lowest there, nor its charge the stable one. The cell has one defect for about 100 O, and a uniform background cancels any charge. Its O are matched to the perfect film's by the least movement, which also names any vacant site, and a distance from the defect is from the nearest of that site and its H. r²SCAN and LAK are meta-GGAs, and HSE06 is a screened hybrid. A shift is a core electron's binding energy, as XPS sees it, less its element's mean in the perfect cell. An initial-state shift has no hole, and is that of the depth of r²SCAN's 1s level, for the metals too. A shift with the hole comes from the cost in total energy of taking an electron from one atom's O 1s, In 3d, Ga 2p or Zn 2p shell and out of the cell, while the valence electrons relax, without spin, and the atoms and the other core electrons are held. That cost less the 1s level's depth is set against its mean over eight O, or two atoms of that metal, drawn at random from the perfect cell, and the difference is added to the initial-state shift. A defect's cell is aligned with the perfect one on the levels of the half of the atoms that lie furthest from the defect. The atoms described are any hydroxyl's O, the nearest metal to any H on metal and, where electrons are trapped, the nearby metal or pair of metals whose spheres gain most s electrons in r²SCAN. Beside an H, those must also match the metals that hold the electrons in our DFT code. If that leaves no O or no metal, the most changed one is added, which is that within 4 Å whose 1s level the defect moves most, up or down. In, Ga and Zn count as bonded to O within 2.65, 2.35 and 2.5 Å, and to H within 2.45, 2.2 and 2.25, and H to O within 1.3.", "film's_making": "The film is modelled by 8 cubic, periodic and stoichiometric cells of 174 atoms, with no surface and no hydrogen of their own. A learned potential cooled each from a melt, at 10 K/ps from 1,900 to 700 K, at no pressure. r²SCAN relaxed the cells to zero pressure, though a cube keeps a shear stress of about 1 GPa, and aged them: it put a vacancy (neutral, and +2) or a proton at each O, or a hydride beside each metal atom, relaxed, undid that and relaxed again, and kept any form that was over 0.04 eV lower with no O–O or metal–metal bond. A wider search can still find lower ones. A sputtered or ALD film isn't made so, and its structure may differ.", "known_errors": "An initial-state shift can have the wrong sign beside a defect: in our first 450 or so defects, r²SCAN's hole added 0.4 to 1.0 eV at a hydroxyl, and took 0.3 to 1.0 eV from a metal with trapped electrons, 0.2 ± 0.1 from a hydride's metal and 0.1 ± 0.2 from an O beside a vacancy. Beside a charged defect that was alone, with no free carriers, the shifts would be roughly 0.2 eV higher for each positive charge and lower for each negative one, which can be 100% of them, and that isn't added. The few drawn atoms leave the zero of the shifts with a hole unsure by about 0.04 eV, or 8% of a shift of 0.5 eV. In five defects' cells, a cutoff of 600 eV or four k-points moved r²SCAN's shifts by at most 0.01 eV, or 2% of their mean size. Between gases, such shifts were within about 5% of those of PySCF with all electrons, though each metal had only two or three gases. No larger cell was tried, and no second code has repeated a film.", "lab_check": "Against hydroxyls' measured O 1s shifts in eight crystalline hydroxides and oxyhydroxides, r²SCAN's were 14% (0.16 eV) off on average, mostly too small, which passes our bar of 25%. LAK's and HSE06's were 12% off. In amorphous InGaZnO₄, ZnGa₂O₄ and ZnAl₂O₄, seven separations of O 1s from a metal's line, less the same in that metal's own oxide, were 92% (0.23 eV) off in r²SCAN, which misses that bar, though the sources themselves scatter by 0.1 to 0.3 eV. The shifts of metal–metal bonds in GaSe and InSe had the right sign and were 33% too small, but are too few for a test. No shift at a vacancy or a hydride was checked.", "series": "XPS shifts: added H atoms in amorphous In–Ga–Zn oxide (In:Ga:Zn = 2:3:1)", "cell": {"name": "cell 2, site 117", "atoms_with_no_defect": "In24 Ga36 Zn12 O102", "side_Å": 12.98, "film's_density_g/cm³": 5.81}, "charge": "−1", "hydrogen_is": "H on metal", "atoms_within_4_Å_of_the_defect_or_described_below,_by_their_numbers_in_this_cell,_xyz_in_Å": "H 174: 0.00 0.00 0.00; Zn 60: 0.01 -0.51 -1.54; Ga 50: -0.55 1.77 0.21; Zn 70: -0.13 -2.11 0.84; O 85: 1.26 1.94 0.71; O 173: -2.28 0.90 0.00; O 94: -0.03 -2.40 -1.11; O 107: 1.57 -1.16 1.84; Ga 45: 2.26 0.58 1.57; O 113: 0.06 2.23 -1.75; O 164: -1.25 -1.29 2.20; O 124: 1.88 -0.35 -2.17; Ga 52: -2.44 0.01 1.68; In 7: 2.14 1.66 -1.30; O 88: -1.20 1.63 2.24; O 165: -1.44 -0.03 -2.73; O 117: 3.27 0.34 -0.01; Ga 29: 3.23 -1.12 -1.08; In 5: -3.30 -0.14 -1.55; In 6: 0.36 -0.87 3.53; O 96: 2.57 -2.69 -0.43; O 104: 1.31 1.15 3.34; O 166: -1.10 3.68 0.30", "about_this_form": ["This form came from a search for H on metal, which usually isn't the lowest at this charge: in r²SCAN a hydroxyl beside a metal–metal bond is often lower."], "atoms": [{"line": "O 1s of atom 85", "is": "the most changed O within 4 Å", "neighbours_(and_how_many_O_each_metal_has)": "Ga at 1.89 Å (5 O), Ga at 1.89 Å (5 O), In at 2.21 Å (6 O)", "from_the_defect_Å": 2.42, "in_the_perfect_film": "Ga at 1.84 Å (4 O), Ga at 2.10 Å (5 O), Zn at 2.11 Å (4 O), In at 2.25 Å (6 O)", "moved_from_there_Å": 1.25, "initial-state_shift_in_r²SCAN_eV": -0.62, "of_which_the_change_from_the_perfect_film_eV": -1.01, "shift_with_the_hole_eV": {"r²SCAN": -0.63, "LAK": -0.64, "HSE06": -0.65}}, {"line": "Zn 2p of atom 60", "is": "the nearest metal to an H on metal", "neighbours": "O at 1.94, 1.94 and 1.98 Å; H at 1.62 Å; nearest metal Zn at 2.88 Å", "from_the_defect_Å": 1.62, "in_the_perfect_film": "O at 1.91, 1.98, 2.02 and 2.11 Å; nearest metal In at 2.94 Å", "moved_from_there_Å": 0.23, "initial-state_shift_in_r²SCAN_eV": 0.32, "of_which_the_change_from_the_perfect_film_eV": 0.04, "shift_with_the_hole_eV": {"r²SCAN": -0.07, "LAK": -0.13, "HSE06": -0.11}}], "other_atoms_within_4_Å": {"columns": "the atom (and its neighbours), its distance from the defect in Å, its initial-state shift in r²SCAN, and the change in that from the perfect film, in eV", "rows": ["Ga 50 (5 O and 1 H, was 4 O) 1.87 0.21 -0.14", "Zn 70 (4 O) 2.28 -0.09 -0.03", "O 173 (InGa2) 2.45 -0.15 -0.62", "O 94 (Ga2Zn2) 2.64 0.02 -0.07", "O 107 (In2GaZn) 2.69 -0.19 -0.14", "Ga 45 (5 O) 2.82 -0.13 -0.55", "O 113 (In3Ga, was In4) 2.84 -0.01 0.51", "O 164 (InGaZn) 2.84 -0.22 -0.28", "O 124 (InGaZn2) 2.89 0.23 0.03", "Ga 52 (5 O, was 4 O) 2.96 -0.21 -0.32", "In 7 (6 O) 3.01 -0.22 0.10", "O 88 (Ga3Zn, was Ga2Zn) 3.01 -0.12 -0.31", "O 165 (In3Zn) 3.09 0.39 -0.17", "O 117 (InGa2) 3.29 -0.57 -0.26", "Ga 29 (4 O) 3.59 -0.18 -0.09", "In 5 (5 O) 3.65 0.07 -0.13", "In 6 (6 O) 3.66 -0.10 -0.19", "O 96 (InGa2) 3.75 -0.26 -0.01", "O 104 (In2Ga2) 3.77 0.26 -0.38", "O 166 (InGa2Zn, was InGa2) 3.86 0.37 -0.10"]}, "initial-state_shifts_in_r²SCAN_of_the_cell's_102_O": {"mean_change_from_the_perfect_film_of_the_13_within_4_Å_eV": -0.22, "greatest_eV": {"here": 0.71, "at_the_same_sites_in_the_perfect_film": 1.0}, "number_over_+0.8_eV": {"here": 0, "at_the_same_sites_in_the_perfect_film": 1}}, "rough_addition_to_the_shifts_beside_the_defect_if_it_were_alone,_with_no_background_or_free_carriers,_as_a_point_charge_in_the_film's_calculated_static_permittivity_eV": -0.2, "mean_seconds_for_one_hole_on_16_vCPUs,_with_the_last_two_starting_from_r²SCAN's_orbitals": {"the start in PBEsol": 260, "r²SCAN": 395, "LAK": 534, "HSE06": 2676}, "run_times": ["r²SCAN ground state, with core levels and field gradients, in VASP, 2 runs (174 to 175 atoms): 697 to 705 s each on 16 vCPUs (AMD EPYC).", "single points with a core hole in r²SCAN, then LAK, then HSE06, in VASP, 2 runs (175 atoms): 3,482 to 4,248 s each on 16 vCPUs (AMD EPYC, Intel Xeon).", "LAK ground state, with core levels and field gradients, in VASP (175 atoms): 842 s on 16 vCPUs (AMD EPYC).", "HSE06 ground state, with core levels and field gradients, in VASP (175 atoms): 4,789 s on 16 vCPUs (Intel Xeon)."]}